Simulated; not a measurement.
{"series": "A free film of α-PbO₂-type (Pbcn) GeO2 with (100) faces, at its crystal's own lattice, bare", "what_changes": "the thickness", "about": "These values are gathered from the members' own records, and the series may have further members that aren't given here. A pair of members is compared in the methods that have both. The methods disagree on it if two put it in opposite orders, each by more than any stated margin, and it's otherwise too close to tell if one is within that margin. Signs are counted likewise. A percentage is null where the mean size is within the margin. Agreement between methods doesn't show that they're right.", "quantities": [{"quantity": "the mean surface energy of its two faces, in J/m²", "methods_and_checks": ["Single points, in VASP unless another code is named, on r²SCAN+rVV10 structures that the learned potential PET-MAD searched, at 0 K with static nuclei. One-shot HSE06 is HSE06's energy and levels on r²SCAN+rVV10's orbitals, without self-consistency. r²SCAN+rVV10's bare surface energies, as means over Wulff shapes, against 17 measured on oxides, nearly all by calorimetry on powders: 28% off on average (our mark is 25%), and 7 are too large in size; the changes between them are 79% off (mark 50%), and 37 of 49 go the right way. This missed our marks. The measurements disagree too: monoclinic ZrO2 has 3.45 J/m² by its heat of solution (Radha et al., 2009), and 1.93 by that of adsorbing water (Drazin and Castro, 2015). r²SCAN+rVV10's shifts of the outer atoms, against 18 from diffraction on TiO2, Al2O3, MgO and ZnO: 64% off on average (our mark is 40%), and 12 are too large in size; 16 of 18 have the right sign. This missed our marks. A search with twice the effort, from another seed, found a lower form, by over 0.02 J/m², in 0 of 40 bare films that keep their phase. The largest gain was 0.00 J/m², or 0% of their mean surface energy. The records give the forms so found, but a film with no such start may have missed as much."], "members": [{"member": "2 layers", "note": "It narrowly fails our marks, and is counted as having left its phase, though it may only be a distorted form of that."}, {"member": "4 layers", "r²SCAN+rVV10": 2.097, "r²SCAN": 1.813, "PBEsol": 1.631, "LDA": 1.915, "one-shot HSE06": 1.64}, {"member": "5 layers", "r²SCAN+rVV10": 2.102, "r²SCAN": 1.815, "PBEsol": 1.632, "LDA": 1.917, "one-shot HSE06": 1.643}, {"member": "6 layers", "r²SCAN+rVV10": 2.103, "r²SCAN": 1.813, "PBEsol": 1.632, "LDA": 1.917, "one-shot HSE06": 1.642}, {"member": "8 layers", "r²SCAN+rVV10": 2.104, "r²SCAN": 1.813, "PBEsol": 1.633, "LDA": 1.916, "one-shot HSE06": 1.642}, {"member": "12 layers", "r²SCAN+rVV10": 2.102, "r²SCAN": 1.81, "PBEsol": 1.629, "LDA": 1.917, "one-shot HSE06": 1.642}], "agreement": {"margin": 0.02, "all methods": {"on_each_member's_sign": {"agree": 5, "disagree": 0}, "on_each_pair's_order": {"agree": 0, "disagree": 0, "too_close_to_tell": 10}}, "r²SCAN against r²SCAN+rVV10": {"on_each_member's_sign": {"agree": 5, "disagree": 0}, "on_each_pair's_order": {"agree": 0, "disagree": 0, "too_close_to_tell": 10}, "mean_difference": -0.289, "mean_absolute_difference_as_percent_of_the_mean_size": 13.7, "mean_absolute_difference_in_changes_between_members_as_percent_of_their_mean_size": null}, "PBEsol against r²SCAN+rVV10": {"on_each_member's_sign": {"agree": 5, "disagree": 0}, "on_each_pair's_order": {"agree": 0, "disagree": 0, "too_close_to_tell": 10}, "mean_difference": -0.47, "mean_absolute_difference_as_percent_of_the_mean_size": 22.4, "mean_absolute_difference_in_changes_between_members_as_percent_of_their_mean_size": null}, "LDA against r²SCAN+rVV10": {"on_each_member's_sign": {"agree": 5, "disagree": 0}, "on_each_pair's_order": {"agree": 0, "disagree": 0, "too_close_to_tell": 10}, "mean_difference": -0.185, "mean_absolute_difference_as_percent_of_the_mean_size": 8.8, "mean_absolute_difference_in_changes_between_members_as_percent_of_their_mean_size": null}, "one-shot HSE06 against r²SCAN+rVV10": {"on_each_member's_sign": {"agree": 5, "disagree": 0}, "on_each_pair's_order": {"agree": 0, "disagree": 0, "too_close_to_tell": 10}, "mean_difference": -0.46, "mean_absolute_difference_as_percent_of_the_mean_size": 21.9, "mean_absolute_difference_in_changes_between_members_as_percent_of_their_mean_size": null}}}, {"quantity": "the film's energy over the compound's usual crystal, in meV per cation", "methods_and_checks": ["Single points, in VASP unless another code is named, on r²SCAN+rVV10 structures that the learned potential PET-MAD searched, at 0 K with static nuclei. One-shot HSE06 is HSE06's energy and levels on r²SCAN+rVV10's orbitals, without self-consistency. r²SCAN+rVV10's bare surface energies, as means over Wulff shapes, against 17 measured on oxides, nearly all by calorimetry on powders: 28% off on average (our mark is 25%), and 7 are too large in size; the changes between them are 79% off (mark 50%), and 37 of 49 go the right way. This missed our marks. The measurements disagree too: monoclinic ZrO2 has 3.45 J/m² by its heat of solution (Radha et al., 2009), and 1.93 by that of adsorbing water (Drazin and Castro, 2015). r²SCAN+rVV10's shifts of the outer atoms, against 18 from diffraction on TiO2, Al2O3, MgO and ZnO: 64% off on average (our mark is 40%), and 12 are too large in size; 16 of 18 have the right sign. This missed our marks. A search with twice the effort, from another seed, found a lower form, by over 0.02 J/m², in 0 of 40 bare films that keep their phase. The largest gain was 0.00 J/m², or 0% of their mean surface energy. The records give the forms so found, but a film with no such start may have missed as much."], "members": [{"member": "2 layers", "note": "It narrowly fails our marks, and is counted as having left its phase, though it may only be a distorted form of that.", "r²SCAN+rVV10": 1584.5, "r²SCAN": 1388.3, "PBEsol": 1233.2, "LDA": 1444.4, "one-shot HSE06": 1230.9, "HSE06": 1225.1}, {"member": "4 layers", "r²SCAN+rVV10": 931.2, "r²SCAN": 827.5, "PBEsol": 744.8, "LDA": 850.5, "one-shot HSE06": 765.2}, {"member": "5 layers", "r²SCAN+rVV10": 766.5, "r²SCAN": 684.4, "PBEsol": 615.8, "LDA": 699.5, "one-shot HSE06": 636.1}, {"member": "6 layers", "r²SCAN+rVV10": 655.5, "r²SCAN": 588.1, "PBEsol": 529.5, "LDA": 598.0, "one-shot HSE06": 549.1}, {"member": "8 layers", "r²SCAN+rVV10": 516.8, "r²SCAN": 468.3, "PBEsol": 421.7, "LDA": 471.1, "one-shot HSE06": 440.6}, {"member": "12 layers", "r²SCAN+rVV10": 377.5, "r²SCAN": 347.9, "PBEsol": 313.3, "LDA": 344.7, "one-shot HSE06": 332.0}], "agreement": {"margin": 3.0, "all methods": {"on_each_member's_sign": {"agree": 6, "disagree": 0}, "on_each_pair's_order": {"agree": 15, "disagree": 0}}, "r²SCAN against r²SCAN+rVV10": {"on_each_member's_sign": {"agree": 6, "disagree": 0}, "on_each_pair's_order": {"agree": 15, "disagree": 0}, "mean_difference": -87.9, "mean_absolute_difference_as_percent_of_the_mean_size": 10.9, "mean_absolute_difference_in_changes_between_members_as_percent_of_their_mean_size": 13.7}, "PBEsol against r²SCAN+rVV10": {"on_each_member's_sign": {"agree": 6, "disagree": 0}, "on_each_pair's_order": {"agree": 15, "disagree": 0}, "mean_difference": -162.0, "mean_absolute_difference_as_percent_of_the_mean_size": 20.2, "mean_absolute_difference_in_changes_between_members_as_percent_of_their_mean_size": 23.5}, "LDA against r²SCAN+rVV10": {"on_each_member's_sign": {"agree": 6, "disagree": 0}, "on_each_pair's_order": {"agree": 15, "disagree": 0}, "mean_difference": -70.6, "mean_absolute_difference_as_percent_of_the_mean_size": 8.8, "mean_absolute_difference_in_changes_between_members_as_percent_of_their_mean_size": 8.8}, "one-shot HSE06 against r²SCAN+rVV10": {"on_each_member's_sign": {"agree": 6, "disagree": 0}, "on_each_pair's_order": {"agree": 15, "disagree": 0}, "mean_difference": -146.0, "mean_absolute_difference_as_percent_of_the_mean_size": 18.2, "mean_absolute_difference_in_changes_between_members_as_percent_of_their_mean_size": 24.8}}}, {"quantity": "the film's gap, in eV", "methods_and_checks": ["Single points, in VASP unless another code is named, on r²SCAN+rVV10 structures that the learned potential PET-MAD searched, at 0 K with static nuclei. One-shot HSE06 is HSE06's energy and levels on r²SCAN+rVV10's orbitals, without self-consistency. The crystals' ionisation energies in HSE06, one-shot or self-consistent, against 9 from photoemission on oxides and GaN: 7% off on average (our mark is 10%), and 3 are too large in size; the changes between them are 71% off (mark 50%), and 24 of 27 go the right way. This missed our marks. A search with twice the effort, from another seed, found a lower form, by over 0.02 J/m², in 0 of 40 bare films that keep their phase. The largest gain was 0.00 J/m², or 0% of their mean surface energy. The records give the forms so found, but a film with no such start may have missed as much. One-shot gaps are wider than self-consistent ones by 10% in TiO2, 32% in CeO2, and within 5% of them in our other compounds that had both."], "members": [{"member": "2 layers", "note": "It narrowly fails our marks, and is counted as having left its phase, though it may only be a distorted form of that.", "r²SCAN+rVV10": 2.74, "one-shot HSE06": 3.96, "HSE06": 3.95}, {"member": "4 layers", "r²SCAN+rVV10": 2.46, "one-shot HSE06": 3.64}, {"member": "5 layers", "r²SCAN+rVV10": 2.43, "one-shot HSE06": 3.6}, {"member": "6 layers", "r²SCAN+rVV10": 2.42, "one-shot HSE06": 3.59}, {"member": "8 layers", "r²SCAN+rVV10": 2.4, "one-shot HSE06": 3.58}, {"member": "12 layers", "r²SCAN+rVV10": 2.37, "one-shot HSE06": 3.54}], "agreement": {"margin": 0.05, "all methods": {"on_each_member's_sign": {"agree": 6, "disagree": 0}, "on_each_pair's_order": {"agree": 8, "disagree": 0, "too_close_to_tell": 7}}, "one-shot HSE06 against r²SCAN+rVV10": {"on_each_member's_sign": {"agree": 6, "disagree": 0}, "on_each_pair's_order": {"agree": 8, "disagree": 0, "too_close_to_tell": 7}, "mean_difference": 1.18, "mean_absolute_difference_as_percent_of_the_mean_size": 47.8, "mean_absolute_difference_in_changes_between_members_as_percent_of_their_mean_size": 14.2}}}, {"quantity": "the crystal's ionisation energy through the film's faces, as their mean, in eV", "methods_and_checks": ["Single points, in VASP unless another code is named, on r²SCAN+rVV10 structures that the learned potential PET-MAD searched, at 0 K with static nuclei. One-shot HSE06 is HSE06's energy and levels on r²SCAN+rVV10's orbitals, without self-consistency. The crystals' ionisation energies in HSE06, one-shot or self-consistent, against 9 from photoemission on oxides and GaN: 7% off on average (our mark is 10%), and 3 are too large in size; the changes between them are 71% off (mark 50%), and 24 of 27 go the right way. This missed our marks. A search with twice the effort, from another seed, found a lower form, by over 0.02 J/m², in 0 of 40 bare films that keep their phase. The largest gain was 0.00 J/m², or 0% of their mean surface energy. The records give the forms so found, but a film with no such start may have missed as much. One-shot gaps are wider than self-consistent ones by 10% in TiO2, 32% in CeO2, and within 5% of them in our other compounds that had both."], "members": [{"member": "2 layers", "note": "It narrowly fails our marks, and is counted as having left its phase, though it may only be a distorted form of that."}, {"member": "4 layers", "r²SCAN+rVV10": 9.24, "one-shot HSE06": 10.08}, {"member": "5 layers", "r²SCAN+rVV10": 9.28, "one-shot HSE06": 10.12}, {"member": "6 layers", "r²SCAN+rVV10": 9.27, "one-shot HSE06": 10.11}, {"member": "8 layers", "r²SCAN+rVV10": 9.26, "one-shot HSE06": 10.09}, {"member": "12 layers", "r²SCAN+rVV10": 9.25, "one-shot HSE06": 10.09}], "agreement": {"margin": 0.05, "one-shot HSE06 against r²SCAN+rVV10": {"on_each_member's_sign": {"agree": 5, "disagree": 0}, "on_each_pair's_order": {"agree": 0, "disagree": 0, "too_close_to_tell": 10}, "mean_difference": 0.838, "mean_absolute_difference_as_percent_of_the_mean_size": 9.0, "mean_absolute_difference_in_changes_between_members_as_percent_of_their_mean_size": null}}}, {"quantity": "the mean surface stress, in N/m", "methods_and_checks": ["Single points, in VASP unless another code is named, on r²SCAN+rVV10 structures that the learned potential PET-MAD searched, at 0 K with static nuclei. One-shot HSE06 is HSE06's energy and levels on r²SCAN+rVV10's orbitals, without self-consistency. It hasn't been checked against measurements. A search with twice the effort, from another seed, found a lower form, by over 0.02 J/m², in 0 of 40 bare films that keep their phase. The largest gain was 0.00 J/m², or 0% of their mean surface energy. The records give the forms so found, but a film with no such start may have missed as much."], "members": [{"member": "2 layers", "note": "It narrowly fails our marks, and is counted as having left its phase, though it may only be a distorted form of that."}, {"member": "4 layers", "r²SCAN+rVV10": -3.1}, {"member": "5 layers", "r²SCAN+rVV10": -2.95}, {"member": "6 layers", "r²SCAN+rVV10": -2.94}, {"member": "8 layers", "r²SCAN+rVV10": -3.1}, {"member": "12 layers", "r²SCAN+rVV10": -3.23}]}]}